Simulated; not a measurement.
{"formula": "CsCu5S3", "space_group": "Pmma", "property": "Bader charges", "method": {"name": "r²SCAN, with Bader's analysis of the density", "program": "our DFT code", "known_error": "In our tests on over 100 crystals, our DFT code's and VASP's mean charges of an element differed by 0.01 e in the median, and by about 0.3 e at most, in perchlorates, where our DFT code's match a calculation with all the electrons."}, "notes": ["Sites are numbered by element in the order of the structure's list, and are given only where an element's atoms differ by 0.05 e or more.", "A Bader charge is not an oxidation state: in a salt it's usually smaller, and in an alloy it also counts how the atoms share the space.", "Our own script averages the atoms' charges, and gives any maximum of the density on a bond between two like atoms of a non-metal or metalloid to those atoms.", "The remaining notes are on the crystal's structure and ground state.", "r²SCAN puts Cu's and Ag's filled d levels too high, so such a compound's gap is typically 0.6 to 1.1 eV too narrow, and can close."], "values": {"mean_charges_e": {"Cs": 0.82, "Cu": 0.38, "S": -0.91}, "charges_of_unlike_sites_e": {"Cu1": 0.34, "Cu2": 0.4, "Cu3": 0.39}, "mean_basin_volumes_Å3": {"Cs": 35.4, "Cu": 12.4, "S": 23.6}}, "structure": {"cell": {"a": 9.584, "b": 3.884, "c": 9.055}, "sites": [["Cs", "2e", 0.25, 0, 0.0566], ["Cu", "2f", 0.25, 0.5, 0.7124], ["Cu", "4i", 0.0807, 0, 0.6344], ["Cu", "4j", 0.1126, 0.5, 0.4241], ["S", "2e", 0.25, 0, 0.4535], ["S", "4j", 0.0294, 0.5, 0.7752]], "relaxed_in": "r²SCAN", "starting_structure": "a measured one from the Crystallography Open Database"}, "ground_state": {"method": "r²SCAN", "program": "our DFT code", "energy_above_hull_meV_per_atom": 11, "magnetic_order": "none"}, "notes_on_the_results": {"notes": ["The remaining notes are on the crystal's structure and ground state.", "An estimate puts this formula's other structure higher. It rests on a stored DFT result in our DFT code's r²SCAN+rVV10, shifted by a fit to the scale of our DFT code's r²SCAN. Only the shift depends on a structure that a learned potential relaxed."]}, "run_times": {"this_property": ["Our DFT code, r²SCAN single point with Bader charges (18 atoms, 126 k-points): 55 s on 4 vCPUs (AMD EPYC)."]}}